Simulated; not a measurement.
{"step": "NHN* → NH* + N*", "face": "Rh(111)", "about": "Part of a network of reactions for the thermal atomic layer deposition of Rh on itself. The slab was cut from the crystal at rev-vdW-DF2's lattice (a = 3.811 Å), and is 6.6 Å thick, with its lowest 50% of atoms held. In rev-vdW-DF2's tests of this slab with Cl, CO and an adatom, a finer k-mesh than the energies' moved an energy of adsorption by up to 0.01 eV (0.6%), a wider cell (where the site was the same) by 0.04 eV (2.1%), and more held layers by 0.06 eV (3.0%), where the percentages are of those energies' mean size. The clean slab has no moment in rev-vdW-DF2, but r²SCAN+rVV10 has a magnetic state that is 3 meV an atom lower, which isn't used.", "method": "Plane-wave PAW DFT in our DFT code. rev-vdW-DF2 made the structures and vibrations, from starts that learned potentials proposed, and r²SCAN+rVV10, optB88-vdW and RPBE are single points on those structures. optB88-vdW is close kin to rev-vdW-DF2, so their agreement shows little, and RPBE has no dispersion, so it binds large fragments too weakly. A star marks what is adsorbed. Each fragment is alone in its cell on a clean face, where a film that grows is crowded and rough. Energies are electronic, with no zero-point energy unless they say so. The slab is Rh64, with its lowest 32 atoms held, in a cell of 1.01 nm² by 22.5 Å, with a dipole correction. Its k-mesh is 2×2 shifted for structures and 3×3 shifted for energies, which are extrapolated from a Gaussian smearing of 0.2 eV. Each energy had a search for lower electronic states. rev-vdW-DF2's also tested for a magnet, and the other methods have spin only where it found one. Wavenumbers are with the slab held still, so by the reduced mass the stretch of a bond to one of its atoms is too low, by up to about half where that atom is much the lighter. Reactants and products are each at their lowest found, and apart, from runs that aren't among those timed here. Atoms count as bonded within 1.22 times the sum of their covalent radii plus 0.1 Å, and hollows of different stacking aren't told apart.", "search": "The learned potential PET-MAD began 18 scans and 40 guesses with the bonds half made, and refined the lowest, which it also tried at 24 other places. Another learned potential climbed from 32 copies of the lowest tops. DFT tried 4 of the lowest paths, and a lower one may exist. Moves between sites and conformers are taken to be faster than the step. One calculator jumped between all these structures, which is the likely cause of any warning on its trajectory's energy.", "known_errors": ["Against 15 barriers of small molecules on Ru, Rh, Ir and NiAl, derived from measurements (three are those of functionals that match molecular beams, one of them RPBE), the mean absolute error was 0.41 eV (46% of the mean size) in rev-vdW-DF2, 0.50 (55%) in r²SCAN+rVV10, 0.35 (39%) in optB88-vdW and 0.16 (18%) in RPBE. On average rev-vdW-DF2 put the 7 from the gas 0.56 eV (77%) too low, the 5 splittings on the surface 0.29 eV (31%) too low and the 3 recombinations 0.28 eV (22%) too high. In rev-vdW-DF2, 29 differences between them of over 0.2 eV (0.87 on average) were 58% off, and 86% had the right sign. So rev-vdW-DF2 missed our pass mark (0.2 eV and 25%, with differences under 50% off and 85% right in sign). RPBE met it. Trends between faces are barely tested. No measured case had a halogen, a precursor or a large ligand, or was on Mo or a silicide.", "A random 162 steps were searched again on PET-MAD alone, about three times as hard and from another seed. In rev-vdW-DF2 its top was over 0.1 eV lower (about 14% of a typical barrier) in 24, and that much higher in 11. Only 10 of the lower ones were converged saddles that lead to the products, and those were at most 0.5 eV lower.", "As a test of the program alone, VASP made r²SCAN+rVV10 single points on the same structures for 1099 steps of smaller fragments without spin. Its barriers differed from our DFT code's by a mean 0.004 eV (0.6% of their mean size), and by at most 0.03."], "outcome": "The top is a saddle that was converged on DFT's forces, with a negative curvature along its mode. DFT relaxations from its two sides gave the structures before and after it. Those could stop at 0.05 eV/Å, so either may be a shelf and no true minimum.", "top_above_the_reactants_eV": {"rev-vdW-DF2": 0.98, "r²SCAN+rVV10": 1.0, "optB88-vdW": 1.05, "RPBE": 1.2, "range": "0.22 eV, 21% of their mean size (0.07 eV without RPBE)"}, "reaction_energy_eV": {"rev-vdW-DF2": -1.49, "r²SCAN+rVV10": -1.68, "optB88-vdW": -1.4, "RPBE": -1.24, "range": "0.44 eV, 30% of their mean size (0.28 eV without RPBE)", "signs": "agree"}, "rates": {"about": "By transition-state theory, at kT/h over the highest in free energy of the top and the two sides, with no tunnelling, diffusion or count of equivalent paths. Where two fragments meet, a constant is per site, and is to be multiplied by both coverages. The adsorbate's atoms vibrate harmonically on a rigid slab, with imaginary modes and those under 50 cm⁻¹ raised to that, which understates the entropy of what is loosely bound.", "°C": [200, 300, 400], "forward": {"rev-vdW-DF2_zero_point_change_to_the_top_eV": -0.08, "rev-vdW-DF2_prefactor_over_the_top_at_300_°C_per_s": "4.7e+12", "log10_rate_constant_per_s": {"rev-vdW-DF2": [3.0, 4.8, 6.0], "r²SCAN+rVV10": [2.9, 4.6, 5.9], "optB88-vdW": [2.3, 4.1, 5.5], "RPBE": [0.7, 2.9, 4.4], "range": [2.3, 1.9, 1.6], "range_without_RPBE": [0.7, 0.7, 0.5]}}, "backward": {"rev-vdW-DF2_zero_point_change_to_the_top_eV": -0.06, "rev-vdW-DF2_prefactor_over_the_top_at_300_°C_per_s": "1.9e+13", "log10_rate_constant_per_s": {"rev-vdW-DF2": [-12.5, -7.9, -4.7], "r²SCAN+rVV10": [-14.7, -9.7, -6.2], "optB88-vdW": [-12.3, -7.8, -4.6], "RPBE": [-12.1, -7.6, -4.4], "range": [2.6, 2.1, 1.8], "range_without_RPBE": [2.4, 1.9, 1.6]}}}, "in_rev-vdW-DF2": {"apart": {"NHN*": "N to 1 Rh (×2)", "NH*": "N to 3 Rh", "N*": "N to 3 Rh"}, "along_the_path": {"before": {"eV_against_the_top_on_the_structures_mesh": -0.82, "parting_N1–N2_Å": 1.32, "bonded": "N to 2 Rh (×2)"}, "top": {"eV_against_the_top_on_the_structures_mesh": 0.0, "parting_N1–N2_Å": 1.79, "bonded": "N to 3 Rh; N to 2 Rh"}, "after": {"eV_against_the_top_on_the_structures_mesh": -2.19, "parting_N1–N2_Å": 2.95, "bonded": "N to 3 Rh (×2)"}}, "at_the_top": {"bonds_to_the_slab_Å": {"N1–Rh(s)": [1.9, 2.0, 2.13], "N2–Rh(s)": [1.96, 2.01]}, "own_bonds_Å": {"N1–N2": 1.79, "N2–H3": 1.03}, "bader_charge_e": -0.85, "bader_charges_e": {"N1": -0.55, "N2": -0.71, "H3": 0.41}, "work_function_eV": {"clean": 5.43, "with_it": 5.14}, "d_band_centre_of_the_bonded_atoms_when_clean_eV": -1.77, "largest_move_of_a_slab_atom_Å": 0.17, "wavenumbers_cm-1": "577i 187 374 389 476 510 544 824 3355", "structure_Å": "N1 0.00 0.00 1.25; N2 -1.75 0.22 1.54; H3 -1.95 -0.06 2.51; Rh(s) -1.23 -1.06 0.08; Rh(s) 1.52 -0.96 0.10; Rh(s) 0.21 1.45 0.03; Rh(s) -2.53 1.38 0.17"}}, "run_times": ["a search for a fragment's poses with the learned potential PET-MAD (67 atoms): 99 s on 16 vCPUs (AMD EPYC).", "a search for a step's saddles with the learned potential PET-MAD (67 atoms): 556 s on 16 vCPUs (AMD EPYC).", "rev-vdW-DF2 search for a saddle and its ends in our DFT code, with the learned potential PET-MAD choosing the steps, 2 runs (67 atoms): 238 to 663 s each on 16 vCPUs (AMD EPYC).", "rev-vdW-DF2 relaxation of a slab in our DFT code (64 atoms): 27 s on 16 vCPUs (AMD EPYC).", "rev-vdW-DF2 single point on a slab in our DFT code, with a search for lower electronic states, 3 runs (64 to 67 atoms): 21 to 405 s each on 16 vCPUs (AMD EPYC).", "r²SCAN+rVV10 single point on a slab in our DFT code, with a search for lower electronic states, 2 runs (64 to 67 atoms): 103 to 118 s each on 16 vCPUs (AMD EPYC).", "optB88-vdW single point on a slab in our DFT code, with a search for lower electronic states, 2 runs (64 to 67 atoms): 43 to 46 s each on 16 vCPUs (AMD EPYC).", "RPBE single point on a slab in our DFT code, with a search for lower electronic states, 2 runs (64 to 67 atoms): 26 to 48 s each on 16 vCPUs (AMD EPYC).", "searches for saddles and their ends with a learned potential, and not DFT (67 atoms): 6 s on one shared H100.", "rev-vdW-DF2 force constants of an adsorbate by finite differences in our DFT code (67 atoms): 260 s on 16 vCPUs (AMD EPYC)."]}